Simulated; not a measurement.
{"formula": "C20H28AuS6", "space_group": "P-1", "property": "electric field gradients and quadrupole couplings", "method": {"name": "r²SCAN+rVV10", "program": "dft", "known_error": "These runs use's own PAW data, which differ from the ground state's."}, "notes": ["The gradients are for atoms at rest. Vzz is the tensor's principal value of largest size. A coupling is the size of eQVzz/h, for the isotope's tabulated quadrupole moment Q (Stone, IAEA, INDC(NDS)-0833, 2021). A site's number counts its element's sites in the structure's order.", "Spin–orbit coupling is left out, which can move the gradients at and beside Au. In our tests it moved some heavy elements' by next to nothing, and Bi's in Bi₂Se₃ by over half.", "Our tests had no ²H. Where water or a CH₃, NH₃ or NH₄ group turns, a measured coupling is an average, and can be far smaller."], "caution": "Some of these results are doubtful; see the notes after them.", "values": {"sites": {"Au": {"Vzz_1e21_V_per_m2": 14.6, "asymmetry": 0.6, "Vzz_axis": "at 90° to its shortest bond (to S)", "isotope": "197Au", "quadrupole_coupling_size_MHz": 193, "highest_NQR_line_MHz": 102}, "C1": {"Vzz_1e21_V_per_m2": 0.84, "asymmetry": 0.89}, "C2": {"Vzz_1e21_V_per_m2": 0.75, "asymmetry": 0.32}, "C3": {"Vzz_1e21_V_per_m2": -2.59, "asymmetry": 0.12}, "C4": {"Vzz_1e21_V_per_m2": 0.77, "asymmetry": 0.36}, "C5": {"Vzz_1e21_V_per_m2": 0.68, "asymmetry": 0.25}, "C6": {"Vzz_1e21_V_per_m2": -0.73, "asymmetry": 0.67}, "C7": {"Vzz_1e21_V_per_m2": 1.52, "asymmetry": 0.5}, "C8": {"Vzz_1e21_V_per_m2": -1.78, "asymmetry": 0.2}, "C9": {"Vzz_1e21_V_per_m2": 0.55, "asymmetry": 0.2}, "C10": {"Vzz_1e21_V_per_m2": -1.24, "asymmetry": 0.78}, "H1": {"Vzz_1e21_V_per_m2": 2.7, "asymmetry": 0.03, "isotope": "2H", "quadrupole_coupling_size_MHz": 0.187, "highest_NQR_line_MHz": 0.141}, "H2": {"Vzz_1e21_V_per_m2": 2.6, "asymmetry": 0.02, "isotope": "2H", "quadrupole_coupling_size_MHz": 0.18, "highest_NQR_line_MHz": 0.136}, "H3": {"Vzz_1e21_V_per_m2": 2.62, "asymmetry": 0.03, "isotope": "2H", "quadrupole_coupling_size_MHz": 0.181, "highest_NQR_line_MHz": 0.138}, "H4": {"Vzz_1e21_V_per_m2": 2.69, "asymmetry": 0.02, "isotope": "2H", "quadrupole_coupling_size_MHz": 0.186, "highest_NQR_line_MHz": 0.141}, "H5": {"Vzz_1e21_V_per_m2": 2.66, "asymmetry": 0.03, "isotope": "2H", "quadrupole_coupling_size_MHz": 0.184, "highest_NQR_line_MHz": 0.139}, "H6": {"Vzz_1e21_V_per_m2": 2.7, "asymmetry": 0.03, "isotope": "2H", "quadrupole_coupling_size_MHz": 0.187, "highest_NQR_line_MHz": 0.141}, "H7": {"Vzz_1e21_V_per_m2": 2.6, "asymmetry": 0.03, "isotope": "2H", "quadrupole_coupling_size_MHz": 0.18, "highest_NQR_line_MHz": 0.136}, "H8": {"Vzz_1e21_V_per_m2": 2.69, "asymmetry": 0.03, "isotope": "2H", "quadrupole_coupling_size_MHz": 0.186, "highest_NQR_line_MHz": 0.141}, "H9": {"Vzz_1e21_V_per_m2": 2.68, "asymmetry": 0.03, "isotope": "2H", "quadrupole_coupling_size_MHz": 0.185, "highest_NQR_line_MHz": 0.14}, "H10": {"Vzz_1e21_V_per_m2": 2.66, "asymmetry": 0.03, "isotope": "2H", "quadrupole_coupling_size_MHz": 0.184, "highest_NQR_line_MHz": 0.139}, "H11": {"Vzz_1e21_V_per_m2": 2.71, "asymmetry": 0.04, "isotope": "2H", "quadrupole_coupling_size_MHz": 0.187, "highest_NQR_line_MHz": 0.142}, "H12": {"Vzz_1e21_V_per_m2": 2.65, "asymmetry": 0.03, "isotope": "2H", "quadrupole_coupling_size_MHz": 0.183, "highest_NQR_line_MHz": 0.139}, "H13": {"Vzz_1e21_V_per_m2": 2.71, "asymmetry": 0.02, "isotope": "2H", "quadrupole_coupling_size_MHz": 0.187, "highest_NQR_line_MHz": 0.142}, "H14": {"Vzz_1e21_V_per_m2": 2.69, "asymmetry": 0.03, "isotope": "2H", "quadrupole_coupling_size_MHz": 0.186, "highest_NQR_line_MHz": 0.141}, "S1": {"Vzz_1e21_V_per_m2": 16.4, "asymmetry": 0.97, "isotope": "33S", "quadrupole_coupling_size_MHz": 27.5, "highest_NQR_line_MHz": 15.7}, "S2": {"Vzz_1e21_V_per_m2": 17.7, "asymmetry": 0.7, "isotope": "33S", "quadrupole_coupling_size_MHz": 29.7, "highest_NQR_line_MHz": 16.0}, "S3": {"Vzz_1e21_V_per_m2": 16.1, "asymmetry": 0.79, "isotope": "33S", "quadrupole_coupling_size_MHz": 27.1, "highest_NQR_line_MHz": 14.9}}}, "structure": {"cell": {"a": 5.742, "b": 8.09, "c": 12.168, "alpha": 96.59, "beta": 98.63, "gamma": 98.14}, "sites": [["Au", "1a", 0, 0, 0], ["C", "2i", 0.0246, 0.4983, 0.283], ["C", "2i", 0.0704, 0.3539, 0.6574], ["C", "2i", 0.1809, 0.6251, 0.7848], ["C", "2i", 0.2084, 0.5639, 0.2133], ["C", "2i", 0.2803, 0.9566, 0.6184], ["C", "2i", 0.3121, 0.7735, 0.6266], ["C", "2i", 0.3413, 0.7389, 0.7467], ["C", "2i", 0.4674, 0.182, 0.1657], ["C", "2i", 0.4861, 0.2752, 0.433], ["C", "2i", 0.4934, 0.2321, 0.0617], ["H", "2i", 0.0773, 0.7403, 0.3892], ["H", "2i", 0.1128, 0.4322, 0.3468], ["H", "2i", 0.1325, 0.6421, 0.1542], ["H", "2i", 0.1274, 0.9866, 0.6557], ["H", "2i", 0.1733, 0.2929, 0.7192], ["H", "2i", 0.1862, 0.3956, 0.599], ["H", "2i", 0.1472, 0.6937, 0.5824], ["H", "2i", 0.2513, 0.978, 0.5307], ["H", "2i", 0.2723, 0.4613, 0.1663], ["H", "2i", 0.3161, 0.1941, 0.398], ["H", "2i", 0.3619, 0.6431, 0.2677], ["H", "2i", 0.4382, 0.0441, 0.6624], ["H", "2i", 0.4638, 0.4052, 0.4251], ["H", "2i", 0.4744, 0.7366, 0.4778], ["S", "2i", 0.2111, 0.0518, 0.1821], ["S", "2i", 0.2558, 0.6185, 0.9277], ["S", "2i", 0.3029, 0.1633, 0.9374]], "relaxed_in": "r²SCAN+rVV10", "starting_structure": "a measured one from the Crystallography Open Database"}, "ground_state": {"method": "r²SCAN+rVV10", "program": "dft", "energy_above_hull_meV_per_atom": 91, "magnetic_order": "none"}, "notes_on_the_results": {"notes": ["By Löwdin's projections in the DFT code, Au's d orbitals hold 9.31 electrons, and dxy + dx²−y² − (dxz + dyz)/2 − dz² is −0.49, with z along the axis of Vzz. These counts move charge from anions to cations, so they compare only between sites with like neighbours, and to about 0.03 electron. A positive imbalance makes Vzz more positive, but uneven p orbitals, which aren't counted, often outweigh it.", "The gradient at Au is less sure than the known error says. Those of linear gold(I) were 11 to 38% too small, and those of square-planar gold(III) up to 1.9 mm/s off, most of all where the measured one is near zero.", "At C1, C2, C3, C4, C5, C6, C7, C8, C9, C10, H1, H2, H3, H4, H5, H6, H7, H8, H9, H10, H11, H12, H13, H14, S1, S2 and S3, a coarser mesh of k-points may change the gradient by up to a quarter, or by 0.04 × 10²¹ V/m² where it is small.", "Where the asymmetry is near 1, Vzz's sign and axis say little.", "The remaining notes are on the crystal's structure and ground state.", "The ground state's Fermi level lies about 1.4 eV above a gap of about 0.9 eV, with 7 electrons between them for every 55 atoms, and about 0.2 eV below a gap of about 0.6 eV, with 1 hole between them for every 55 atoms."]}, "run_times": {"this_property": ["r²SCAN+rVV10 single point with electric field gradients (55 atoms, 200 k-points): 46 s on 16 vCPUs (Intel Xeon).", "r²SCAN+rVV10 single point with electric field gradients on a coarser k-mesh as a check (55 atoms, 105 k-points): 85 s on 4 vCPUs (Intel Xeon).", "r²SCAN+rVV10 single point (55 atoms, 168 k-points): 63 s on 16 vCPUs (Intel Xeon).", "Together these used 35 vCPU-minutes."]}}